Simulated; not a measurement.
{"formula": "CsCoZrSe3", "space_group": "P2_1/m", "property": "magnetic ground state among collinear orders", "method": {"name": "r²SCAN+rVV10", "program": "dft", "known_error": "On insulators without a U in our tests, it told rightly whether a magnet has a net moment or is an antiferromagnet in 124 of 135, missed measured ordered moments by 0.4 μB on average, and gave an order to 9 of 22 that really have none. Its competing phases and elements may have used any of our builds. Put on one zero, their energies agreed within 0.13 meV per atom in nine of ten, but about one magnetic run in fifty ended in another state."}, "notes": ["The moments are spins alone, and a site's is that within a sphere whose radius is about 0.4 of its atom's shortest bond.", "r²SCAN's large moments can open a gap in a chalcogenide or pnictide of Fe, Co or Ni that is really a metal, as FeSe is, though a real gap may also be over twice as wide."], "caution": "Some of these results are doubtful; see the notes after them.", "structure": {"cell": {"a": 9.373, "b": 3.862, "c": 10.004, "beta": 115.81}, "sites": [["Cs", "2e", 0.238, 0.25, 0.2571], ["Co", "2e", 0.0814, 0.25, 0.6072], ["Zr", "2e", 0.6919, 0.25, 0.1625], ["Se", "2e", 0.12, 0.25, 0.8619], ["Se", "2e", 0.5219, 0.25, 0.8558], ["Se", "2e", 0.7926, 0.25, 0.4533]], "relaxed_in": "r²SCAN+rVV10", "starting_structure": "a calculated one from the Alexandria database"}, "values": {"magnetic_order": "antiferromagnetic", "kind_of_order_is_decided_in_this_method": true, "net_moment_μB_per_formula_unit": 0.0, "site_moments_μB": {"Co": [1.82, -1.82], "Zr": [0.06, -0.06]}, "list_of_orders": [{"order": "the ground state's order (spins opposed in all of the Co–Co pairs at 2.79 Å, all at 8.60 Å and all at 8.82 Å)", "energy_meV_per_magnetic_atom": -44}, {"order": "spins opposed in all of the Co–Co pairs at 2.79 Å, all at 8.60 Å and none at 8.82 Å", "energy_meV_per_magnetic_atom": -44}, {"order": "spins opposed in all of the Co–Co pairs at 2.79 Å, none at 8.60 Å and none at 8.82 Å", "energy_meV_per_magnetic_atom": -43}, {"order": "spins opposed in all of the Co–Co pairs at 2.79 Å, none at 8.60 Å and all at 8.82 Å", "energy_meV_per_magnetic_atom": -43}, {"order": "parallel spins", "energy_meV_per_magnetic_atom": 0}]}, "ground_state": {"method": "r²SCAN+rVV10", "program": "dft", "energy_above_hull_meV_per_atom": 0}, "notes_on_the_results": {"notes": ["By their coarse meshes of k-points, the list's energies can be several meV off.", "Spins are opposed in all of the Co–Co pairs at 2.79 Å and in none at 3.86 Å. The spins form alternating (101) layers, 1.9 to 3.2 Å apart.", "This is the lowest state found from ten collinear starts. The list's distances and energies, per Co, are from rougher runs with fewer k-points, on the structure relaxed from parallel spins. With the two compared states relaxed and with the full k-points, this state lies 48 meV per Co below parallel spins. The list leaves out further states, from −36 up."]}}